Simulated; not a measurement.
{"film": "amorphous In–Zn oxide (In:Zn = 1:1)", "defect": "an oxygen vacancy", "series": "Oxygen vacancies in amorphous In–Zn oxide (In:Zn = 1:1), from site to site", "method": "Plane-wave PAW DFT in our DFT code, at the one k-point (¼, ¼, ¼) and at the film's own fixed lattice. r²SCAN found the structures, with the middle of a smooth cutoff at 330 eV in the searches and then at 540 eV. HSE06, DD-PBE0 and HISS are single points at those structures, at 510 eV. DD-PBE0 has 1/ε∞ = 0.248 of exact exchange, by the film's calculated ε∞, and HISS is a double range-separated hybrid. An even number of electrons was relaxed without spin, and then tested for a lower magnetic state in r²SCAN, but in the hybrids only at saddles with a narrow gap. \"HSE06, relaxed\" is no single point, but has each structure converged again in HSE06. At each charge DFT relaxed starting structures about the site, and for a full shell that stayed there a learned potential proposed more. The lowest form at the site was taken, which needn't be the lowest in the cell. Where hops were searched, it then settled, step by step, into any lower minimum that it reaches with its electrons kept, either over less than 0.2 eV or, if that minimum is no hop away, by a way no higher than its lowest hop. Values are for the settled form unless they say otherwise. A vacancy lies at that O site of the perfect film which is left over when all O are matched to those by the least movement, so it can move while trapped electrons stay on some of the same metals. An ionised one often settles at another site, and its main level then includes that move. Annealing, which wasn't done, would let an ionised one find lower sites and the glass close up further about it, and so raise its levels. A formation energy has the Fermi level at the conduction edge, counts O from ½O₂ and H from ½H₂ at rest, and has Kumagai and Oba's correction for a charge's images. A level (q/q′) is the Fermi level at which those charges tie. Levels are counted from the same method's conduction edge in the perfect cell, with its atoms at rest, so a negative one is in the gap and a positive one in the band. That edge is at Γ, from a 2×2×2 mesh. Electrons that spread over more than a quarter of the atoms are the band's, and give no value. Atoms' shares and charges, lengths and harmonic wavenumbers are r²SCAN's. A free energy adds the ideal gas and three modes for each atom that comes or goes, and no other change in the film's vibrations or edges. To see whether the glass itself had relaxed, each full shell's form was undone, with any missing O put back in the best of up to 25 holes. A form one hop away wasn't, and may include such a gain. It's the end of one of the lowest few hops, and others may end lower. In, Ga and Zn count as bonded to O within 2.65, 2.35 and 2.5 Å, and to H within 2.45, 2.2 and 2.25. A bond to O is broken or made if it passes that by 0.15 Å on both sides. Coordinates are in Å from the O, the vacant site, the H or the middle of two H.", "film's_making": "The film is modelled by 7 cubic, periodic and stoichiometric cells of 162 atoms, with no surface and no hydrogen of their own. A learned potential cooled each from a melt, at 10 K/ps from 1,900 to 700 K, at no pressure. 5 more of this film's cells were dropped for beginning to crystallise. r²SCAN relaxed the cells to zero pressure, though a cube keeps a shear stress of about 1 GPa, and aged them: it put a vacancy (neutral, and +2) or a proton at each O, or a hydride beside each metal atom, relaxed, undid that and relaxed again, and kept any form that was over 0.04 eV lower with no O–O or metal–metal bond. A wider search can still find lower ones. A sputtered or ALD film isn't made so, and its structure may differ.", "known_errors": "At 34 sites r²SCAN's search was repeated with twice the effort and another seed. Of their 60 forms, 49 kept their energy within 0.05 eV. Seven came out lower, by up to 0.4 eV (about 30% of r²SCAN's gap), and four higher, by up to 0.75. Forms in five compositions were relaxed again in cells eight times as large, in r²SCAN at the lower cutoff and with no new search. Some bare vacancies then gave their electrons to the band, and fell by 0.4 to 1.5 eV (30% of r²SCAN's gap or more), so the small cell can hold forms that a film wouldn't. They were all three neutral ones whose filled level lay within 0.3 eV of the conduction edge, three of 13 from there to 0.7, and seven of nine at +1 within 0.6, but none of 13 deeper forms. With electrons kept at the defect, 39 levels moved by 0.05 eV (root mean square; 4% of that gap), and 81 formation energies by 0.06, but 20 others, in which more than five atoms move over 0.5 Å, by 0.18 (15%). At the same structures, 16 r²SCAN levels differed in VASP by 0.04 eV, and 40 formation energies by 0.07 (root mean squares; 3 and 5% of the gap). From each method's conduction edge, 29 levels lay on average 0.57 eV higher in r²SCAN than in the RPA with G₀W₀'s edge, and 0.40 higher in HSE06 (19 and 14% of G₀W₀'s gap). DD-PBE0's and HISS's differed from the RPA's by 2 and 5% of it (root mean squares), though their gaps are 17% wider. Where the ionised vacancy barely stays at its site, how far it settles depends on the search. ", "lab_check": "We found no measured thermodynamic level or formation energy of this defect in an amorphous film, so those and their trends with composition are unchecked. In crystalline ZnO, each method makes the vacancy deep, with no stable +1 charge, as is observed. Its filled level's depth there was 32% (1.0 eV) less than its absorption peak's energy in HSE06, which misses our bar of 0.8 eV, and 9 to 11% less in DD-PBE0 and HISS. With no bar set, 53 neutral vacancies' filled levels in amorphous InGaZnO₄ were compared with the mean optical depths of states in two sorts of transistor, which were put down to vacancies only by comparison with DFT. On average HSE06's were 17 and 31% too shallow, DD-PBE0's 36 and 13% too deep, and HISS's within 15%. HSE06's gap of amorphous InGaZnO₄ is 21% under measured ones, and DD-PBE0's and HISS's are 8 to 9% over.", "cell": {"atoms": "In36 Zn36 O90", "side_Å": 12.81, "film's_density_g/cm³": 6.32}, "site": "cell 7, site 108 (In3), an O that was chosen at random, apart from its cell's others", "that_O_in_the_perfect_film": {"its_metals_(and_how_many_O_each_has)": "In at 2.08 Å (6 O), In at 2.11 Å (6 O), In at 2.16 Å (5 O)", "Bader_charge_e": -1.27, "electron's_potential_energy_over_the_mean_at_O_eV": 0.14, "atoms_within_3.5_Å_xyz": "O 0.00 0.00 0.00; In 0.98 0.40 -1.79; In -2.11 -0.04 0.04; In 1.29 -1.17 1.28; O 2.63 0.11 -0.09; Zn -0.45 -2.57 -1.29; O -2.03 2.02 0.71; O -2.05 -1.33 1.70; O 0.23 -3.00 0.62; O 1.03 -1.82 -2.26; O -2.18 -1.73 -1.40; In -0.29 3.12 1.03; O -2.67 1.01 -1.83; O 1.37 3.11 -0.24"}, "cell's_gap_eV": {"r²SCAN": 0.79, "HSE06": 1.88, "DD-PBE0": 2.55, "HISS": 2.76, "HSE06, relaxed": 1.96}, "calculated_static_permittivity_in_the_correction": 14.6, "charges": [{"charge": "+2", "starting_structures": "27, of which 12 went to another place or bonding", "has_settled_at_another_O_site": {"its_metals_(and_how_many_O_each_has)": "In at 2.14 Å (5 O), In at 2.15 Å (5 O), In at 2.30 Å (5 O), In at 2.39 Å (6 O)", "Bader_charge_e": -1.27, "electron's_potential_energy_over_the_mean_at_O_eV": 0.09}, "from_the_chosen_site_Å": 2.64, "film's_change": {"furthest_move": "O by 2.42 Å", "move_over_0.5_Å": "4 O, 1 Zn and 3 In", "bonds_broken": "5 In–O and 1 Zn–O", "bonds_made": "3 In–O and 2 Zn–O"}, "atoms_within_3.5_Å_xyz": "O -2.42 -0.17 0.14; In -1.85 0.46 -1.76; O 0.51 -2.01 1.59; In -1.61 -1.49 1.59; In 0.32 2.59 0.80; In 2.32 -1.50 0.28; O 1.37 -1.90 -1.65; O -0.12 0.93 -2.73; O 0.35 1.50 2.52; O -1.40 2.67 -0.28; O 1.98 2.48 -0.49; O 3.09 0.33 1.12; O -1.56 -2.02 -2.11; Zn 1.00 -0.60 -3.19", "formation_energy_eV": {"r²SCAN": 1.82, "HSE06": 1.9, "DD-PBE0": 2.51, "HISS": 2.91, "HSE06, relaxed": 1.92}, "of_which_the_images'_correction_in_r²SCAN_eV": 0.35, "a_lower_form_one_hop_away": {"hop": "the vacancy moves", "barrier_in_r²SCAN_eV": 0.62, "formation_energy_eV": {"r²SCAN": 1.71, "HSE06": 1.87, "DD-PBE0": 2.48, "HISS": 2.97, "HSE06, relaxed": 1.84}}, "formation_energy_at_the_chosen_site,_before_it_settles_eV": {"r²SCAN": 2.46, "HSE06": 2.55, "DD-PBE0": 3.16, "HISS": 3.54}}, {"charge": "+1", "starting_structures": "1, of which 1 gave electrons to the conduction band", "no_form": "r²SCAN found none here, and the hybrids weren't tried."}, {"charge": "0", "starting_structures": "58, of which 52 gave electrons to the conduction band and 6 went to another place or bonding", "no_form": "r²SCAN found none here, and the hybrids weren't tried."}], "level_(+2/0)_from_the_conduction_edge_eV": "None was found: in r²SCAN no starting structure held further electrons at the defect while that stayed at its site, so there it's a shallow donor.", "notes": ["At charge +2, the film doesn't go back once the defect is undone, but in r²SCAN stays 0.12 eV over where it began."], "note_on_the_runs": "A run of rough relaxations has up to four, with the time of all and the steps of the longest.", "run_times": ["rough r²SCAN relaxations of a search, in our DFT code, 23 runs (161 to 162 atoms): 66 to 727 s each on 8 vCPUs (AMD EPYC).", "relaxations with a learned potential, and not DFT (161 atoms): 5 s on one shared H100.", "rough r²SCAN relaxations of a search, in our DFT code, 17 runs (161 to 162 atoms): 193 to 2,319 s each on 4 vCPUs (AMD EPYC, Intel Xeon).", "r²SCAN relaxation and single point, in our DFT code, 3 runs (161 to 162 atoms): 142 to 227 s each on 8 vCPUs (AMD EPYC).", "single points in HSE06, DD-PBE0, HISS, with the search for lower states, in our DFT code (161 atoms): 52 s on one H100.", "HSE06 relaxation and single point, in our DFT code (161 atoms): 25 s on one H100.", "single points in HSE06, DD-PBE0, HISS, with the search for lower states, in our DFT code, 2 runs (161 to 162 atoms): 35 to 60 s each on one H200.", "HSE06 relaxation and single point, in our DFT code, 2 runs (161 to 162 atoms): 21 to 27 s each on one H200.", "the molecule O₂ in each method, in our DFT code (2 atoms): 44 s on one H200.", "r²SCAN force constants by finite differences, in our DFT code (162 atoms): 248 s on 8 vCPUs (AMD EPYC).", "rough r²SCAN relaxations of a search, in our DFT code (162 atoms): 11 s on one H200.", "r²SCAN relaxation and single point, in our DFT code (162 atoms): 11 s on one H200.", "single points in r²SCAN, HSE06, DD-PBE0, HISS, with the search for lower states, in our DFT code (162 atoms): 129 s on one H200.", "single points in HSE06, with the search for lower states, in our DFT code (162 atoms): 36 s on one H200."]}